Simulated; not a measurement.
{"formula": "Ce9YO20", "space_group": "P-1", "property": "electric field gradients and quadrupole couplings", "method": {"name": "r²SCAN", "program": "dft", "known_error": "In our tests on 74 crystals, 83 quadrupole couplings of various elements lay typically 10% from the measured ones, and within 25% four times in five, though small ones can be far off."}, "notes": ["The gradients are for atoms at rest. Vzz is the tensor's principal value of largest size. A coupling is the size of eQVzz/h, for the isotope's tabulated quadrupole moment Q (Stone, IAEA, INDC(NDS)-0833, 2021). A site's number counts its element's sites in the structure's order.", "Spin–orbit coupling is left out, which can move the gradients at and beside Ce. In our tests it moved some heavy elements' by next to nothing, and Bi's in Bi₂Se₃ by over half.", "The remaining notes are on the crystal's structure and ground state.", "r²SCAN leaves the 4f electron of trivalent Ce at the Fermi level, which can make an insulator a metal. A partly filled 4f shell has several states in r²SCAN, and a calculation can end in one that is up to 0.1 eV per atom above the lowest."], "caution": "Some of these results are doubtful; see the notes after them.", "values": {"sites": {"Ce1": {"Vzz_1e21_V_per_m2": null}, "Ce2": {"Vzz_1e21_V_per_m2": null}, "Ce3": {"Vzz_1e21_V_per_m2": null}, "Ce4": {"Vzz_1e21_V_per_m2": null}, "Ce5": {"Vzz_1e21_V_per_m2": null}, "Y": {"Vzz_1e21_V_per_m2": 0.19, "asymmetry": 0.66}, "O1": {"Vzz_1e21_V_per_m2": -0.95, "asymmetry": 0.35, "Vzz_axis": "towards a neighbouring Y", "isotope": "17O", "quadrupole_coupling_size_MHz": 0.589, "highest_NQR_line_MHz": 0.173}, "O2": {"Vzz_1e21_V_per_m2": -0.94, "asymmetry": 0.23, "Vzz_axis": "towards a neighbouring Y", "isotope": "17O", "quadrupole_coupling_size_MHz": 0.58, "highest_NQR_line_MHz": 0.172}, "O3": {"Vzz_1e21_V_per_m2": 0.24, "asymmetry": 0.78, "Vzz_axis": "at 34° to its shortest bond (to Ce)", "isotope": "17O", "quadrupole_coupling_size_MHz": 0.148, "highest_NQR_line_MHz": 0.041}, "O4": {"Vzz_1e21_V_per_m2": 0.23, "asymmetry": 0.09, "Vzz_axis": "towards a neighbouring Ce", "isotope": "17O", "quadrupole_coupling_size_MHz": 0.145, "highest_NQR_line_MHz": 0.043}, "O5": {"Vzz_1e21_V_per_m2": 0.19, "asymmetry": 0.54, "Vzz_axis": "at 26° to its shortest bond (to Ce)", "isotope": "17O", "quadrupole_coupling_size_MHz": 0.12, "highest_NQR_line_MHz": 0.034}, "O6": {"Vzz_1e21_V_per_m2": -0.96, "asymmetry": 0.18, "Vzz_axis": "towards a neighbouring Y", "isotope": "17O", "quadrupole_coupling_size_MHz": 0.593, "highest_NQR_line_MHz": 0.177}, "O7": {"Vzz_1e21_V_per_m2": -0.21, "asymmetry": 0.66, "Vzz_axis": "towards a neighbouring Ce", "isotope": "17O", "quadrupole_coupling_size_MHz": 0.128, "highest_NQR_line_MHz": 0.036}, "O8": {"Vzz_1e21_V_per_m2": -0.8, "asymmetry": 0.25, "Vzz_axis": "towards a neighbouring Y", "isotope": "17O", "quadrupole_coupling_size_MHz": 0.496, "highest_NQR_line_MHz": 0.147}, "O9": {"Vzz_1e21_V_per_m2": 0.21, "asymmetry": 0.27, "Vzz_axis": "towards a neighbouring Ce", "isotope": "17O", "quadrupole_coupling_size_MHz": 0.131, "highest_NQR_line_MHz": 0.039}, "O10": {"Vzz_1e21_V_per_m2": -0.22, "asymmetry": 0.9, "Vzz_axis": "at 29° to its shortest bond (to Ce)", "isotope": "17O", "quadrupole_coupling_size_MHz": 0.134, "highest_NQR_line_MHz": 0.036}}}, "structure": {"cell": {"a": 6.654, "b": 7.683, "c": 8.588, "alpha": 102.92, "beta": 97.41, "gamma": 106.78}, "sites": [["Ce", "1a", 0, 0, 0], ["Ce", "2i", 0.1998, 0.4002, 0.3979], ["Ce", "2i", 0.1994, 0.8986, 0.3982], ["Ce", "2i", 0.3972, 0.7985, 0.8007], ["Ce", "2i", 0.4002, 0.3012, 0.8013], ["Y", "1c", 0, 0.5, 0], ["O", "2i", 0.0502, 0.2225, 0.8485], ["O", "2i", 0.0495, 0.7266, 0.849], ["O", "2i", 0.1489, 0.6741, 0.5493], ["O", "2i", 0.1499, 0.175, 0.5485], ["O", "2i", 0.2521, 0.1254, 0.2495], ["O", "2i", 0.2524, 0.6261, 0.2515], ["O", "2i", 0.351, 0.075, 0.9504], ["O", "2i", 0.352, 0.5755, 0.9491], ["O", "2i", 0.4485, 0.0239, 0.6498], ["O", "2i", 0.4487, 0.5251, 0.6494]], "relaxed_in": "r²SCAN", "starting_structure": "a calculated one from the Materials Project"}, "ground_state": {"method": "r²SCAN", "program": "dft", "energy_above_hull_meV_per_atom": 36, "magnetic_order": "none"}, "notes_on_the_results": {"notes": ["In 10²¹ V/m², Vzz comes out as −0.41 (asymmetry 0.96) at Ce1, +0.39 (asymmetry 0.73) at Ce2, +0.54 (asymmetry 0.83) at Ce3, +0.55 (asymmetry 0.15) at Ce4 and +0.44 (asymmetry 0.51) at Ce5. That isn't given as a value, since the f shell may be partly filled, and this calculation can't be relied on for which of its orbitals are filled.", "By Löwdin's projections, O1's p orbital along the axis of Vzz holds 1.64 electrons, and the two across it 1.59 each on average; O2's p orbital along the axis of Vzz holds 1.64 electrons, and the two across it 1.59 each on average; O6's p orbital along the axis of Vzz holds 1.64 electrons, and the two across it 1.59 each on average. These counts move charge from anions to cations, so they compare only between sites with like neighbours, and to about 0.03 electron. In our tests an imbalance of under 0.2 electron followed the gradient poorly.", "At Y, a coarser mesh of k-points may change the gradient by up to a quarter, or by 0.04 × 10²¹ V/m² where it is small.", "Where the asymmetry is near 1, Vzz's sign and axis say little.", "The remaining notes are on the crystal's structure and ground state.", "The ground state's Fermi level lies less than 0.1 eV below a gap of about 2.2 eV, with 1 hole between them for every 30 atoms. A functional without exact exchange, or a high symmetry, can spread out a carrier that the real crystal traps."]}, "run_times": {"this_property": ["r²SCAN single point with electric field gradients, 2 runs (30 atoms): 88 s (144 k-points) and 3.0 min (252 k-points) on 16 vCPUs (Intel Xeon).", "r²SCAN single point (30 atoms, 560 k-points): 11 min on 16 vCPUs (Intel Xeon).", "Together these used 4.2 vCPU-hours."]}}